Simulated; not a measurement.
{"formula": "Ba3Bi2ScO9", "space_group": "P-3m1", "property": "plasma frequency and Fermi velocity", "method": {"name": "r²SCAN", "program": "The DFT code and BoltzTraP2 26.3.1", "known_error": "In our tests on 28 metals, its plasma frequencies missed the measured ones by 13% in the median and were mostly too high, most of all in the magnets Fe and FeSn, at 1.7 and 2.6 times the measured."}, "notes": ["BoltzTraP2 interpolated the bands from 238 irreducible k-points. The sums over the Fermi surface are at 300 K, without spin–orbit coupling. The plasma frequency is Drude's, unscreened. All electrons are taken to have one mean free path λ, which isn't calculated. Correlations that make electrons heavier are left out."], "caution": "The crystal's structure or ground state is in some doubt; see the notes after the results.", "values": {"plasma_frequency_eV": 1.9, "rms_fermi_velocity_1e5_m_per_s": 3.84, "resistivity_times_mean_free_path_1e-16_ohm_m2": 58.6, "lowest_plasma_frequency_eV": 0.87, "highest_plasma_frequency_eV": 2.24, "resistivity_times_mean_free_path_along_best_axis_1e-16_ohm_m2": 44.6, "resistivity_times_mean_free_path_along_worst_axis_1e-16_ohm_m2": 160}, "structure": {"cell": {"a": 6.011, "c": 7.378}, "sites": [["Ba", "1a", 0, 0, 0], ["Ba", "2d", "1/3", "2/3", 0.3366], ["Bi", "2d", "1/3", "2/3", 0.824], ["Sc", "1b", 0, 0, 0.5], ["O", "3e", 0.5, 0, 0], ["O", "6i", 0.165, 0.835, 0.6639]], "relaxed_in": "r²SCAN", "starting_structure": "a calculated one from the Alexandria database"}, "ground_state": {"method": "r²SCAN", "program": "dft", "energy_above_hull_meV_per_atom": 25, "magnetic_order": "none"}, "notes_on_the_results": {"notes": ["The plasma frequency is 2.24 eV in the ab plane and 0.87 along c, with a root mean square of 1.90. On their own k-mesh, these sums have 0.14 states per eV and atom at the Fermi level.", "The resistivity times λ is 44.6 × 10⁻¹⁶ Ω m² in the ab plane and 160 along c, with a harmonic mean of 58.6.", "The remaining notes are on the crystal's structure and ground state.", "By the formula's charges, its Bi has a partly filled s shell, so in the real crystal those ions may split into two valences and open a gap. In our tests BaBiO₃, SrBiO₃ and BiO₂ were metals with one Bi site, but had gaps in lower forms with two."]}, "run_times": {"this_property": ["r²SCAN single point with band energies, 5 runs (15 atoms, 243 k-points): from 7 s (bands at 55 k-points) to 20 s (bands at 320 k-points) on 16 vCPUs (AMD EPYC), summing to 70 s.", "BoltzTraP2, band interpolation and Boltzmann transport, 3 runs (15 atoms, 1 band): from 2 s (55 irreducible k-points) to 3 s (238 irreducible k-points) on 4 vCPUs (Intel Xeon), summing to 7 s.", "Together these used 19 vCPU-minutes."]}}